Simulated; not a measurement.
{"formula": "Ba4TiSb4", "space_group": "P4_2/nmc", "property": "point defect", "of": {"defect": "C on Sb's site"}, "method": {"name": "HSE06 supercell at one k-point, with the atoms held where r²SCAN+rVV10 left them after a search in PBEsol, and corrected for its size", "program": "VASP 6.6.1, with our DFT code for the band gap and the permittivities, and pydefect 0.10.1 for the correction", "known_error": "Only two deep acceptors' levels were checked, which were 0.06 and 0.13 eV deeper than measured; it binds localised holes less deeply than our study in r²SCAN, by up to 2 eV in the widest gaps."}, "notes": ["Charges from +1 to −1 were calculated, in a supercell of 54 atoms whose images lie 10.0 Å apart. There, at one mean-value k-point, away from Γ, VASP relaxed eleven defect structures with PBEsol, and then, with r²SCAN+rVV10, the best at each charge that the defect held. A relaxation stops, often at its first step in the second functional, once it is predicted to gain under 4 meV more in the first or 8 meV in the second, and that gain is counted. One that runs out of steps may have up to 50 meV left. The size correction (after Kumagai and Oba) uses a static permittivity of 16.5 to 17.0 by axis.", "Only the nearest neighbours are listed, so longer bonds may be left out.", "The remaining notes are on the crystal's structure and ground state.", "Without spin–orbit coupling, a narrow gap in r²SCAN+rVV10 of a compound of Sb, Te, Hg or Tl can be too wide as well as too narrow.", "With spin–orbit coupling a gap in r²SCAN+rVV10 is usually too narrow, so it needn't be nearer the real one than the gap without."], "caution": "Some of these results are doubtful; see the notes after them.", "values": {"host_band_gap_eV": 1.09, "stable_charges": [1, -1], "transition_levels": [{"charges": "+1/-1", "above_valence_band_eV": 0.42, "below_conduction_band_eV": 0.67}]}, "structure": {"origin_choice": 2, "cell": {"a": 9.975, "c": 7.267}, "sites": [["Ba", "8g", 0.25, 0.0228, 0.5653], ["Ti", "2a", 0.75, 0.25, 0.75], ["Sb", "8g", 0.25, 0.5249, 0.0484]], "relaxed_in": "r²SCAN+rVV10", "starting_structure": "a calculated one from the Alexandria database"}, "ground_state": {"method": "r²SCAN+rVV10", "program": "our DFT code", "energy_above_hull_meV_per_atom": 17, "magnetic_order": "none"}, "notes_on_the_results": {"notes": ["VASP then ran HSE06 on four of the defect's structures and on the perfect cell, with the atoms held. Those are the states that were stable in r²SCAN or might become so, and the hybrid hasn't tested any other charge. The valence-band top is the perfect cell's highest level, moved by r²SCAN's step from its k-point to the true top, and the gap of 1.1 eV is HSE06's by our DFT code. These values leave out spin–orbit coupling, which narrows the ground state's gap by 0.15 eV.", "As the Fermi level rises through the gap, the defect's charge goes from +1 to −1. (+1/−1) lies 0.42 eV above the valence-band top and 0.67 eV below the conduction-band bottom. It takes more than one electron at once (negative U), and there the charge 0 lies 0.19 eV higher.", "Counting from the valence-band top, the study from r²SCAN+rVV10's energies, in the same gap, has (+1/0) at 0.21 eV; (0/−1) at 0.25 eV. That study's energy at a charge of 0 isn't plain r²SCAN's, whose self-interaction tends to spread a carrier. The trapped hole's energy is taken from its orbital, as calculated in the same structure without that carrier.", "At a charge of −1, it has 1 Ti at 1.88 Å and 5 Ba at 2.93 to 3.76 Å, where Sb had 1 Ti at 2.68 Å and 5 Ba at 3.54 to 3.62 Å, and one Ti atom has moved 0.7 Å towards the defect's site. At a charge of +1, it has 1 Ti at 1.88 Å, 1 Sb at 2.26 Å and 2 Ba at 2.96 to 3.67 Å, where Sb had 1 Ti at 2.68 Å and 5 Ba at 3.54 to 3.62 Å (of which 3 Ba are now 4.68 to 5.26 Å away), and lies 1.9 Å off the site.", "At a charge of −1, HSE06 leaves a force of 0.7 eV/Å, net of any in the perfect cell, on an atom, so that state might gain up to some tenths of an eV by relaxing.", "The remaining notes are on the crystal's structure and ground state.", "Another structure of this formula, one built by analogy with a form of Ba₄TiAs₄, in space group P-43n, lies 17 meV per atom below the crystal."]}, "run_times": {"this_property": ["Our DFT code, r²SCAN single point, 2 runs (18 atoms): 16 s (16 k-points) and 27 s (54 k-points) on 4 vCPUs (AMD EPYC).", "Our DFT code, r²SCAN single point with band energies, 3 runs (18 atoms, 54 k-points): from 12 s (bands at 9 k-points) to 19 s (bands at 38 k-points) on 16 vCPUs (AMD EPYC), summing to 43 s.", "Our DFT code, HSE06 single point with band energies (18 atoms, 36 k-points, bands at 5 k-points): 5.9 min on 32 vCPUs (Intel Xeon).", "Our DFT code, r²SCAN single point with band energies (18 atoms, 36 k-points, bands at 4 k-points): 32 s on 4 vCPUs (Intel Xeon).", "Our DFT code, r²SCAN DFPT Γ-point phonons, permittivity and Born charges with their ground state (18 atoms, 54 k-points, further k-points of its own for the field's response): 1.8 min on 16 vCPUs (AMD EPYC).", "pydefect, finite-size charge corrections, 23 runs: 1 to 8 s each on 4 vCPUs, summing to 75 s.", "Its runs, timed or not, include those on the perfect crystal, and the semilocal search for the defect's structures."]}}